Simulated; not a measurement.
{"formula": "Hf2(CN2)N2", "space_group": "P-3m1", "property": "lattice thermal conductivity", "of": {"temperature_K": 600}, "method": {"name": "the phonons' Boltzmann equation with three-phonon, four-phonon and isotope scattering, and wave-like tunnelling between branches, on forces from r²SCAN", "program": "The DFT code, phono3py 4.13 and FourPhonon 1.3, with our own scripts for the force constants", "known_error": "In our tests near 300 K, some in PBEsol, crystals that were too anharmonic for this method or had imaginary modes came out at 0.3 to 4 times the measured value."}, "notes": ["The crystal is taken as perfectly ordered, and any mixing of its elements on one kind of site, as in a solid solution, would usually lower the conductivity, and greatly if their masses differ widely.", "Wavevectors q are in the reciprocal axes of the conventional cell.", "The values leave out spin–orbit coupling.", "The remaining notes are on the crystal's structure and ground state.", "The gap in r²SCAN is typically 20 to 30% too narrow, by our tests."], "caution": "Some of these results are doubtful; see the notes after them.", "values": {"conductivity_W_per_m_K": null}, "structure": {"cell": {"a": 3.515, "c": 8.04}, "sites": [["Hf", "2d", "1/3", "2/3", 0.3358], ["C", "1a", 0, 0, 0], ["N", "2c", 0, 0, 0.1524], ["N", "2d", "1/3", "2/3", 0.6057]], "relaxed_in": "r²SCAN", "starting_structure": "a calculated one, made by putting other elements into a structure from the Materials Project or the Crystallography Open Database and relaxing it with the learned potential PET-OMat"}, "ground_state": {"method": "r²SCAN", "program": "dft", "energy_above_hull_meV_per_atom": 0, "magnetic_order": "none"}, "notes_on_the_results": {"notes": ["The conductivity isn't settled, since at 600 K the calculated widths of its phonons are on average 9.2% of their frequencies, and we trust this perturbation theory only up to 8%. Without four-phonon scattering, whose calculated rates are unsure once they are so high, the mean width would be 4.8%. The fitted force constants give no imaginary phonon.", "The solution itself came to 1.82 W/(m K), as a mean over directions. That and the figures below may be far off, and count as no values. In our tests, crystals that were too anharmonic mostly came out at 0.4 to 0.9 times their measured conductivities, but CuI at 4 times. The force constants were fitted to the forces in 114 randomly displaced supercells, with Born charges found by perturbation theory with r²SCAN.", "By direction, the solution came to 1.90 W/(m K) in the plane of a and b, and 1.66 along c.", "The heat capacity is 2.90 MJ/(m³ K). In displacements as large as classical thermal motion's, the cubic forces are 20% of the harmonic ones. The strongest bonds set that figure, which says little of a loosely held atom. Over all the modes, most of which carry little heat, the phonons' widths are on average 9.2% of their frequencies, and would be 4.8% without four-phonon scattering. Four-phonon collisions make 33% of the scattering of those that carry the heat.", "Half of the heat is carried by phonons below 82 cm⁻¹, and nine tenths below 549, in a spectrum that reaches 2230 and whose widest gap runs from 1335 to 2028. Half is carried by free paths of over 2.8 nm, in modes that hold 2.5% of the heat capacity. Half is carried by phonons that are faster than 2.7 km/s, and half by those that live longer than 1.2 ps. These medians follow whichever modes still carry the heat, so more scattering can raise them.", "By frequency, in steps of 100 cm⁻¹ from zero, the shares of the heat are 57, 19, 4, 1, 1, 13 and 2%, with 3% above 700. By branch, counted from the lowest at each wavevector, the first 6 carry 15, 27, 23, 4, 4 and 1%, and the other 15 together 27%.", "These are the 8 modes with the largest shares of the heat on this mesh of 1,575 wavevectors, each with its number of equivalent wavevectors, its frequency, speed and lifetime, and their joint share: branch 3 at q = (1/15, 0, 0), ×6, 40 cm⁻¹, 5.3 km/s, 5.7 ps, 3.9%; branch 1 at q = (1/15, 0, 0), ×6, 12 cm⁻¹, 2.1 km/s, 31 ps, 3.4%; branch 3 at q = (0, 0, 1/7), ×2, 39 cm⁻¹, 6.4 km/s, 12 ps, 3.2%; branch 2 at q = (1/15, 1/15, 1/7), ×12, 39 cm⁻¹, 3.8 km/s, 4.8 ps, 2.2%; branch 2 at q = (1/15, 0, 1/7), ×6, 30 cm⁻¹, 3.4 km/s, 7.7 ps, 1.8%; branch 3 at q = (0, 1/15, 1/7), ×6, 46 cm⁻¹, 4.6 km/s, 4.3 ps, 1.8%; branch 3 at q = (1/15, 0, 1/7), ×6, 48 cm⁻¹, 4.8 km/s, 3.7 ps, 1.7%; branch 2 at q = (0, 1/15, 1/7), ×6, 31 cm⁻¹, 3.3 km/s, 7.7 ps, 1.7%. The modes nearest Γ also stand for the longer waves that the mesh misses, so their shares, and those of the lowest frequencies, depend on the mesh. The four-phonon rates are sampled at random, so the lifetime and share of a mode that is scattered mostly that way can be far off.", "It would be 58% higher without four-phonon scattering, the same with one isotope of each element, and 1% lower by relaxation times, which treat every collision as resisting the flow. Tunnelling between modes gives 20% of it, or 0.37 W/(m K), which is left out of the shares of the heat above. Tunnelling isn't calculated again for any figure in grains, with one isotope or without four-phonon scattering. Our own correction for the longest sound waves, which phono3py's mesh samples poorly, gives 7% of the conductivity. In grains of 100 nm, whose walls scatter every phonon, it is 1.68 W/(m K), or 92% as much.", "At 600 K its phonons are strongly damped. Heat then also shifts their frequencies, which is left out, and can change the value by a third or more.", "A separate calculation of its harmonic spectrum, by frozen waves, found no imaginary mode at its own wavevectors."]}, "run_times": {"this_property": ["Drawing of randomly displaced supercells: 1 s on 4 vCPUs (AMD EPYC).", "r²SCAN single point, 118 runs: from 6 s (21 atoms, 2×2×2 k-mesh) to 26 s (35 atoms, 16 k-points) on 4 vCPUs, summing to 28 min.", "r²SCAN DFPT permittivity and Born charges with their ground state (7 atoms, 144 k-points, 144-point k-mesh for the density and further k-points of its own for the field's response): 27 s on 4 vCPUs (AMD EPYC).", "phono3py and FourPhonon, phonon Boltzmann transport with three-phonon scattering and randomly sampled four-phonon processes, after a fit of force constants to given forces (7 atoms, 1,575 three-phonon q-points): 3.9 min on 16 vCPUs (Intel Xeon).", "Together these used 2.9 vCPU-hours."]}}